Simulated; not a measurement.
{"formula": "TlVSbCl6", "space_group": "P312", "property": "effective masses", "method": {"name": "r²SCAN+U+rVV10 without spin–orbit coupling or phonons, as the bare bands' conductivity masses, averaged over each edge's carriers at 300 K", "program": "The DFT code and BoltzTraP2 26.3.1"}, "notes": ["A carrier's mass is the harmonic mean over directions.", "The distance to the next band is the least at one k-point, among the states within 0.1 eV of the edge.", "The masses are averaged over magnetic domains.", "Spin–orbit coupling on its heavy atoms can change the masses markedly.", "The moments are held in their order, which a real crystal may have lost at 300 K. Another order, even of nearly the same energy, can halve or double a heavy mass.", "These masses can depend strongly on the U, and with the same U two codes differed by a quarter in one of our tests. Real carriers in such a crystal may hop as small polarons, which are left out.", "The remaining notes are on the crystal's structure and ground state.", "In our tests on five chlorides and bromides, the gap in r²SCAN with a U was up to 1.5 eV too narrow.", "With spin–orbit coupling a gap in r²SCAN+U+rVV10 is usually too narrow, so it needn't be nearer the real one than the gap without.", "r²SCAN+U+rVV10 can choose the wrong magnetic order, or give one to a crystal that really has none."], "caution": "Some of these results are doubtful; see the notes after them.", "structure": {"cell": {"a": 6.697, "c": 6.824}, "sites": [["Tl", "1a", 0, 0, 0], ["V", "1d", "1/3", "2/3", 0.5], ["Sb", "1f", "2/3", "1/3", 0.5], ["Cl", "6l", 0.0183, 0.3784, 0.7155]], "relaxed_in": "r²SCAN+U+rVV10 (U = 1 eV on V)", "starting_structure": "a calculated one from the Alexandria database"}, "values": {"electron_mass_mₑ": 1.5, "electron_masses_by_direction_mₑ": {"in the ab plane": 1.8, "along c": 1.1}, "electron_density_of_states_mass_mₑ": 2.5, "effective_density_of_conduction_states_at_300_K_per_cm3": 9.9e+19, "distance_to_the_next_conduction_band_of_its_spin_eV": 0.0, "hole_mass_mₑ": 18, "hole_masses_by_direction_mₑ": {"in the ab plane": 23, "along c": 12}, "hole_density_of_states_mass_mₑ": 12, "effective_density_of_valence_states_at_300_K_per_cm3": 1.1e+21, "distance_to_the_next_valence_band_of_its_spin_eV": 0.02}, "ground_state": {"method": "r²SCAN+U+rVV10", "program": "dft", "energy_above_hull_meV_per_atom": 54, "magnetic_order": "antiferromagnetic"}, "notes_on_the_results": {"notes": ["The magnetic cell is twice as large as the crystal's primitive cell. That folds the bands, so the next band can be the same one, brought from another wavevector."], "on_the_method": {"known_error": "We have no test on magnets or on bands as narrow as its holes', whose masses depend strongly on the functional and the U, and whose real carriers often hop as small polarons."}}, "run_times": {"this_property": ["r²SCAN+U+rVV10 single point with band energies, 7 runs (18 atoms, 96 k-points, spin-polarised): from 23 s (bands at 5 k-points) to 3.8 min (bands at 320 k-points) on 16 vCPUs, summing to 11 min.", "BoltzTraP2, band interpolation and Boltzmann transport (18 atoms, 18 bands, 486 irreducible k-points): 18 s on 4 vCPUs (AMD EPYC).", "Together these used 3.1 vCPU-hours."]}}